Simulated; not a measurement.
{"formula": "Ag2In2TeSe3", "space_group": "C2", "property": "point defect", "of": {"defect": "N on Se's site", "site": ["Se", "2b", 0, 0.7603, 0.5]}, "method": {"name": "r²SCAN+rVV10 supercell at one k-point, searched from several starting structures in PBEsol, corrected for its size, and set against HSE06's band edges", "program": "VASP 6.6.1, with our DFT code for the band edges and the permittivity, and pydefect 0.10.1 for the correction", "known_error": "Twenty-four acceptors' levels were 0.26 eV from measured ones on average, and mostly too deep; formation energies were 0.5 eV off for Schottky and Frenkel pairs, nearly all in halides, and a like calculation of neutral oxygen vacancies was 0.8 eV off."}, "notes": ["Charges from +1 to −1 were calculated, in a supercell of 48 atoms whose images lie 11.5 Å apart. There, at one mean-value k-point, away from Γ, VASP relaxed eleven defect structures with PBEsol, and then, with r²SCAN+rVV10, the best at each charge that the defect held. A relaxation stops, often at its first step in the second functional, once it is predicted to gain under 4 meV more in the first or 8 meV in the second, and that gain is counted. One that runs out of steps may have up to 50 meV left. The size correction (after Kumagai and Oba) uses a static permittivity of 10.2 to 10.9 by axis, from our DFT code's perturbation theory with r²SCAN. That functional gives this crystal a direct gap of only 0.44 eV, so the permittivity is a rough one, from a coarse k-mesh that avoids the points of high symmetry. Of two sites it is on the one that is lowest at a charge of −1, by 0.07 eV in PBEsol. Its other charges were started only there, and on another site its levels may differ.", "N₂ is taken as no richer than at 1000 K and 1 bar, and all else is at 0 K.", "Only the nearest neighbours are listed, so longer bonds may be left out.", "The remaining notes are on the crystal's structure and ground state.", "r²SCAN+rVV10 puts Cu's and Ag's filled d levels too high, so such a compound's gap is typically 0.6 to 1.1 eV too narrow, and can close."], "caution": "Some of these results are doubtful; see the notes after them.", "values": {"host_band_gap_eV": 0.93, "stable_charges": [0, -1], "transition_levels": [{"charges": "0/-1", "above_valence_band_eV": 0.05, "below_conduction_band_eV": 0.88, "kind": "shallow acceptor"}], "formation_energy_with_fermi_level_at_valence_band_top_eV": {"0": 3.65, "-1": 3.7}, "formation_energy_with_fermi_level_in_mid_gap_eV": 3.24, "growth_for_these_energies": {"favours_the_defect": "most", "chemical_potentials_from_elements_at_0_K_eV": {"N": -1.03, "Se": -0.6}, "in_equilibrium_with": ["the phases into which the crystal would decompose, in its place", "elemental Ag", "N₂ gas at 1000 K and 1 bar", "solid AgInTe₂ from the Materials Project", "solid Ag₂Te from our own calculations", "solid AgIn₅Se₈ (structure by analogy)"]}}, "structure": {"cell": {"a": 13.485, "b": 6.165, "c": 6.248, "beta": 116.81}, "sites": [["Ag", "4c", 0.1331, 0, 0.8679], ["In", "4c", 0.1272, 0.5196, 0.3848], ["Te", "2a", 0, 0.2526, 0], ["Se", "2b", 0, 0.7603, 0.5], ["Se", "4c", 0.2507, 0.2659, 0.7412]], "relaxed_in": "r²SCAN+rVV10", "starting_structure": "a calculated one from the Open Quantum Materials Database"}, "ground_state": {"method": "r²SCAN+rVV10", "program": "our DFT code", "energy_above_hull_meV_per_atom": 8, "magnetic_order": "none"}, "notes_on_the_results": {"notes": ["Aligned by the mean electrostatic potential, HSE06's valence-band top lies 0.32 eV below r²SCAN+rVV10's, and its conduction-band bottom 0.21 eV above r²SCAN+rVV10's, whose gap is 0.39 eV with the supercell's settings. These values leave out spin–orbit coupling, which narrows the ground state's gap by 0.08 eV. Unless it is said below, a deep level stays put while those edges move, so its depth changes by that edge's shift.", "The level (0/−1) is shallow: no deeper state of its hole was found by a search that began in PBEsol, and a hydrogen-like model with a calculated band mass of 0.39 free-electron masses binds it by roughly 0.049 eV.", "At a charge of −1, it has 2 In at 2.11 Å and 2 Ag at 2.20 Å, where Se had 2 In at 2.60 Å and 2 Ag at 2.64 Å.", "These energies put the crystal 8 meV per atom above its competing phases of other formulas, which is within the functional's error, so it is taken as level with them, which narrows the chemical potentials' range or fixes them.", "With the Fermi level at the valence-band top, the formation energy is 4.93 eV at a charge of +1. By these runs that charge is never stable, and in a larger cell the defect may not keep it."]}, "run_times": {"this_property": ["Our DFT code, r²SCAN single point, 2 runs (8 atoms): 10 s (36 k-points) and 22 s (180 k-points) on 4 vCPUs (AMD EPYC).", "Our DFT code, r²SCAN single point with band energies (8 atoms, 96 k-points, bands at 180 k-points): 14 s on 16 vCPUs (AMD EPYC).", "Our DFT code, r²SCAN single point with band energies, 3 runs (8 atoms, 96 k-points): from 13 s (bands at 6 k-points) to 16 s (bands at 15 k-points) on 4 vCPUs (AMD EPYC), summing to 43 s.", "Our DFT code, HSE06 single point with band energies (8 atoms, 75 k-points, bands at 1 k-point): 2.5 min on 16 vCPUs (AMD EPYC).", "Our DFT code, HSE06 single point (8 atoms, 75 k-points): 1.9 min on 16 vCPUs (AMD EPYC).", "Our DFT code, r²SCAN single point with band energies (8 atoms, 75 k-points, bands at 4 k-points): 13 s on 4 vCPUs (AMD EPYC).", "Our DFT code, r²SCAN DFPT permittivity and Born charges with their ground state (8 atoms, 32 k-points): 1.9 min on 16 vCPUs (AMD EPYC).", "Our DFT code, r²SCAN DFPT Γ-point phonons with their ground state (8 atoms, 32 k-points): 12 min on 16 vCPUs (AMD EPYC).", "pydefect, finite-size charge corrections, 10 runs: 2 to 3 s each on 4 vCPUs, summing to 21 s.", "Its runs, timed or not, include those on the perfect crystal, and any on an element, but not those behind its hull of competing phases."]}}